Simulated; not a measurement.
{"formula": "La2Pd3Ga4Ge", "space_group": "P-4m2", "property": "plasma frequency and Fermi velocity", "method": {"name": "r²SCAN", "program": "The DFT code and BoltzTraP2 26.3.1", "known_error": "In our tests on 28 metals, its plasma frequencies missed the measured ones by 13% in the median and were mostly too high, most of all in the magnets Fe and FeSn, at 1.7 and 2.6 times the measured."}, "notes": ["BoltzTraP2 interpolated the bands from 252 irreducible k-points. The sums over the Fermi surface are at 300 K, without spin–orbit coupling. The plasma frequency is Drude's, unscreened. All electrons are taken to have one mean free path λ, which isn't calculated. Correlations that make electrons heavier are left out."], "values": {"plasma_frequency_eV": 4.0, "rms_fermi_velocity_1e5_m_per_s": 4.64, "resistivity_times_mean_free_path_1e-16_ohm_m2": 15.5, "lowest_plasma_frequency_eV": 2.23, "highest_plasma_frequency_eV": 4.64, "resistivity_times_mean_free_path_along_best_axis_1e-16_ohm_m2": 11.8, "resistivity_times_mean_free_path_along_worst_axis_1e-16_ohm_m2": 40.4}, "structure": {"cell": {"a": 4.373, "c": 10.339}, "sites": [["La", "2g", 0, 0.5, 0.2525], ["Pd", "1a", 0, 0, 0], ["Pd", "2g", 0, 0.5, 0.6249], ["Ga", "1c", 0.5, 0.5, 0.5], ["Ga", "1d", 0, 0, 0.5], ["Ga", "2g", 0, 0.5, 0.8633], ["Ge", "1b", 0.5, 0.5, 0]], "relaxed_in": "r²SCAN", "starting_structure": "a calculated one from the Alexandria database"}, "ground_state": {"method": "r²SCAN", "program": "dft", "energy_above_hull_meV_per_atom": 47, "magnetic_order": "none"}, "notes_on_the_results": {"notes": ["The plasma frequency is 4.64 eV in the ab plane and 2.23 along c, with a root mean square of 4.00. On their own k-mesh, these sums have 0.56 states per eV and atom at the Fermi level.", "The resistivity times λ is 11.8 × 10⁻¹⁶ Ω m² in the ab plane and 40.4 along c, with a harmonic mean of 15.5."]}, "run_times": {"this_property": ["r²SCAN single point with band energies (10 atoms, 256 k-points, bands at 50 k-points): 27 s on 4 vCPUs (AMD EPYC).", "r²SCAN single point with band energies, 4 runs (10 atoms, 256 k-points): from 15 s (bands at 115 k-points) to 34 s (bands at 320 k-points) on 16 vCPUs (AMD EPYC), summing to 97 s.", "BoltzTraP2, band interpolation and Boltzmann transport, 3 runs (10 atoms): from 3 s (7 bands, 50 irreducible k-points) to 4 s (6 bands, 252 irreducible k-points) on 4 vCPUs (Intel Xeon), summing to 10 s.", "Together these used 28 vCPU-minutes."]}}